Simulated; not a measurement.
{"formula": "Y2AgAl", "space_group": "P4/mmm", "property": "plasma frequency and Fermi velocity", "method": {"name": "r²SCAN", "program": "The DFT code and BoltzTraP2 26.3.1", "known_error": "In our tests on 28 metals, its plasma frequencies missed the measured ones by 13% in the median and were mostly too high, most of all in the magnets Fe and FeSn, at 1.7 and 2.6 times the measured."}, "notes": ["BoltzTraP2 interpolated the bands from 504 irreducible k-points. The sums over the Fermi surface are at 300 K, without spin–orbit coupling. The plasma frequency is Drude's, unscreened. All electrons are taken to have one mean free path λ, which isn't calculated. Correlations that make electrons heavier are left out."], "caution": "The crystal's structure or ground state is in some doubt; see the notes after the results.", "structure": {"cell": {"a": 5.162, "c": 3.604}, "sites": [["Y", "2e", 0, 0.5, 0.5], ["Ag", "1a", 0, 0, 0], ["Al", "1c", 0.5, 0.5, 0]], "relaxed_in": "r²SCAN", "starting_structure": "a calculated one from the Alexandria database"}, "values": {"plasma_frequency_eV": 4.18, "rms_fermi_velocity_1e5_m_per_s": 4.67, "resistivity_times_mean_free_path_1e-16_ohm_m2": 13.9, "lowest_plasma_frequency_eV": 4.08, "highest_plasma_frequency_eV": 4.22, "resistivity_times_mean_free_path_along_best_axis_1e-16_ohm_m2": 13.5, "resistivity_times_mean_free_path_along_worst_axis_1e-16_ohm_m2": 14.8}, "ground_state": {"method": "r²SCAN", "program": "dft", "energy_above_hull_meV_per_atom": 25, "magnetic_order": "none"}, "notes_on_the_results": {"notes": ["The plasma frequency is 4.22 eV in the ab plane and 4.08 along c, with a root mean square of 4.18. On their own k-mesh, these sums have 0.74 states per eV and atom at the Fermi level.", "The resistivity times λ is 13.5 × 10⁻¹⁶ Ω m² in the ab plane and 14.8 along c, with a harmonic mean of 13.9.", "The remaining notes are on the crystal's structure and ground state.", "Another structure of this formula, one from Alexandria in space group P4/mmm too but with its atoms arranged differently, lies 15 meV per atom below the crystal."]}, "run_times": {"this_property": ["r²SCAN single point with band energies, 5 runs (4 atoms, 448 k-points): from 7 s (bands at 90 k-points) to 15 s (bands at 320 k-points) on 4 vCPUs (Intel Xeon), summing to 53 s.", "BoltzTraP2, band interpolation and Boltzmann transport, 3 runs (4 atoms, 5 bands): from 6 s (504 irreducible k-points) to 8 s (90 irreducible k-points) on 4 vCPUs (Intel Xeon), summing to 21 s.", "Together these used 4.9 vCPU-minutes."]}}